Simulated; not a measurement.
{"formula": "Mg4RhPd2Au", "space_group": "R-3m", "property": "Mössbauer parameters", "of": {"nucleus": "197Au"}, "method": {"name": "r²SCAN", "program": "dft", "known_error": "Those of linear gold(I) were 11 to 38% too small, and those of square-planar gold(III) up to 1.9 mm/s off, most of all where the measured one is near zero."}, "notes": ["Spin–orbit coupling is left out, which can move the gradients at and beside Au. In our tests it moved some heavy elements' by next to nothing, and Bi's in Bi₂Se₃ by over half.", "The line was fitted to shifts from −1.47 to +2.45 mm/s, so one outside that range may be further off."], "values": {"sites": {"Au": {"isomer_shift_mm_per_s": null, "quadrupole_splitting_mm_per_s": 0.25, "Vzz_1e21_V_per_m2": 2.35, "asymmetry": 0, "Vzz_axis": "along c (towards a neighbouring Mg)"}}}, "structure": {"cell": {"a": 4.469, "c": 21.919}, "sites": [["Mg", "6c", 0, 0, 0.1217], ["Mg", "6c", 0, 0, 0.3722], ["Rh", "3a", 0, 0, 0], ["Pd", "6c", 0, 0, 0.2495], ["Au", "3b", 0, 0, 0.5]], "relaxed_in": "r²SCAN", "starting_structure": "a calculated one from the Alexandria database"}, "ground_state": {"method": "r²SCAN", "program": "dft", "energy_above_hull_meV_per_atom": 24, "magnetic_order": "none"}, "notes_on_the_results": {"notes": ["The parameters are for atoms at rest. Velocities are for the γ ray of 77.3 keV. The splitting has the sign of eQVzz, for the ground level's tabulated quadrupole moment Q of +547 mb (Stone, IAEA, INDC(NDS)-0833, 2021).", "At Au the isomer shift comes out as +4.32 mm/s.", "At Au, a coarser mesh of k-points changes the quadrupole splitting by 0.02 mm/s.", "By Löwdin's projections in the DFT code, Au's d orbitals hold 9.81 electrons, and dxy + dx²−y² − (dxz + dyz)/2 − dz² is 0.00, with z along the axis of Vzz. These counts move charge from anions to cations, so they compare only between sites with like neighbours, and to about 0.03 electron. A positive imbalance makes Vzz more positive, but uneven p orbitals, which aren't counted, often outweigh it.", "The isomer shift is against a source in Pt, from the density at the nucleus by a straight line that is fitted to the measured shifts of 12 sites. It misses those by nearly a fifth of their range, so the shift isn't given as a value."]}, "run_times": {"this_property": ["r²SCAN single point with electric field gradients (8 atoms, 2,916 k-points): 95 s on 4 vCPUs (Intel Xeon).", "r²SCAN single point with electric field gradients on a coarser k-mesh as a check (8 atoms, 1,372 k-points): 26 s on 4 vCPUs (Intel Xeon).", "r²SCAN single point (8 atoms, 864 k-points): 21 s on 4 vCPUs (AMD EPYC).", "Together these used 9.5 vCPU-minutes."]}}